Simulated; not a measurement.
{"formula": "CsBePaSe4", "space_group": "P2_1/m", "property": "relaxed structure and formation energy", "method": {"name": "r²SCAN+rVV10", "program": "dft", "known_error": "On compounds of Pa to Cm in our tests, with or without rVV10, it missed over 50 measured formation enthalpies by 0.07 to 0.08 eV per atom and 147 volumes by 2.2% on average. Its competing phases and elements may have used any of our builds. Put on one zero, their energies agreed within 0.13 meV per atom in nine of ten, but about one magnetic run in fifty ended in another state."}, "notes": ["A learned potential took the relaxation's first steps, and DFT finished it. No distortion of lower symmetry was looked for, except any that an order of spins or orbitals brings, so the crystal may be unstable against one.", "The values with spin–orbit coupling rest on a further run, with no atom moved. All the others leave it out. With Pa to Cm we haven't tested the coupling's effect on the formation energy against measurement, and it can differ much between functionals and between programs.", "The hull is built from a list of measured and predicted phases of these elements, in the same method. Most of those were relaxed by a learned potential and then loosely by DFT, which in a few left the potential's cell as it was.", "In our tests the cohesive energies of Th to Cm missed by up to 1 eV per atom.", "A label such as Se1 counts that element's sites, in the structure's order.", "The formation energy is relative to bcc Cs, hcp Be, tetragonal Pa and trigonal Se.", "Our list of phases has no other structure of this formula, so none was compared.", "Few compounds of Pa have been made, so a missing competing phase is likelier than usual.", "Protactinium has no stable isotope, so this crystal is radioactive.", "With spin–orbit coupling a gap in r²SCAN+rVV10 is usually too narrow, so it needn't be nearer the real one than the gap without."], "caution": "Some of these results are doubtful; see the notes after them.", "values": {"formation_energy_eV_per_atom": -1.405, "energy_above_hull_meV_per_atom": 36, "cohesive_energy_eV_per_atom": 4.6, "band_gap_eV": 0.86, "gap_is_direct": true, "least_direct_gap_eV": 0.86, "density_g_per_cm3": 5.91, "volume_Å3_per_atom": 27.66, "magnetic_order": "none", "formation_energy_with_spin_orbit_eV_per_atom": -1.415, "band_gap_with_spin_orbit_eV": 0.66, "least_direct_gap_with_spin_orbit_eV": 0.66, "dimensions_of_bonding": 3, "is_polar": false, "nearest_neighbours_Å": {"Be–Se": 2.2, "Pa–Se": 2.74, "Cs–Se": 3.45}, "neighbours": {"Cs": "9 Se at 3.45 to 3.94 Å and 1 Be at 3.90 Å [2 more Se at 4.68 Å]", "Be": "4 Se (2 at 2.20 and 2 at 2.24 Å) [BeSe₄ tetrahedron, angles 101 to 113°]", "Pa": "8 Se (6 at 2.74 to 2.90 and 2 at 3.59 Å) and 2 Be at 3.26 and 3.35 Å [1 more Se at 4.03 Å]", "Se1": "1 Be at 2.20 Å, 3 Pa (1 at 2.74 and 2 at 3.59 Å) and 1 Cs at 3.45 Å", "Se2": "1 Be at 2.20 Å, 1 Pa at 2.74 Å and 4 Cs (2 at 3.62, 1 at 3.73 and 1 at 3.94 Å)", "Se3": "1 Be at 2.24 Å, 2 Pa at 2.83 and 2.90 Å and 2 Cs at 3.67 and 3.83 Å"}, "lowest_mixture_of_other_formulas": [{"formula": "CsPaSe3", "space_group": "Pm-3m", "share_of_atoms": 0.714, "formation_energy_eV_per_atom": -1.641, "structure_is_from": "OQMD"}, {"formula": "BeSe", "space_group": "F-43m", "share_of_atoms": 0.286, "formation_energy_eV_per_atom": -0.943, "structure_is_from": "the Materials Project"}], "energy_above_that_mixture_meV_per_atom": 36}, "structure": {"cell": {"a": 6.339, "b": 6.75, "c": 9.508, "beta": 107.83}, "sites": [["Cs", "2e", 0.1981, 0.25, 0.4484], ["Be", "2e", 0.1275, 0.25, 0.8417], ["Pa", "2e", 0.683, 0.25, 0.9458], ["Se", "2e", 0.1337, 0.25, 0.0747], ["Se", "2e", 0.7878, 0.25, 0.6871], ["Se", "4f", 0.3283, 0.5071, 0.8047]], "relaxed_in": "r²SCAN+rVV10", "before_relaxation": {"source": "a calculated one from the Alexandria database", "space_group": "P2_1/m", "cell": {"a": 6.403, "b": 6.829, "c": 9.77, "beta": 107.99}, "sites": [["Cs", "2e", 0.2017, 0.25, 0.4476], ["Be", "2e", 0.1285, 0.25, 0.8484], ["Pa", "2e", 0.6826, 0.25, 0.9472], ["Se", "2e", 0.1317, 0.25, 0.0754], ["Se", "2e", 0.7902, 0.25, 0.6952], ["Se", "4f", 0.3276, 0.5056, 0.81]]}}, "notes_on_the_results": {"notes": ["Through its 4 Se, Be shares edges with 4 Pa. Through its 8 Se, Pa shares edges with 4 Be and 4 Pa, and corners with 2 Pa. That count leaves out Cs.", "No moments survive from a start with parallel spins.", "The band gap is direct, at Γ. The conduction bands are as low at the zone-boundary point k = (0, 0, 0.5), to within 0.01 eV. Here k is in the reciprocal axes of the conventional cell.", "At its size, the gap in r²SCAN+rVV10 is typically 20 to 40% too narrow, by our tests, and can be under half the real one."]}, "run_times": {"relaxation_and_ground_state": ["The learned potential PET-MAD, first guess at the structure, which DFT may not use (14 atoms): 16 s on 4 vCPUs (Intel Xeon).", "r²SCAN+rVV10 single point, 2 runs (14 atoms): 37 s (30 k-points) and 39 s (24 k-points, spin-polarised) on 4 vCPUs (Intel Xeon).", "r²SCAN+rVV10 single point, 2 runs (14 atoms, 96 k-points): 18 to 20 s each on 16 vCPUs (Intel Xeon).", "r²SCAN+rVV10 relaxation (14 atoms, 60 k-points, 6 steps): 25 s on 16 vCPUs (Intel Xeon).", "r²SCAN+rVV10 single point with band energies, 2 runs (14 atoms, 60 k-points): 21 s (bands at 39 k-points) and 32 s (bands at 135 k-points) on 16 vCPUs (Intel Xeon).", "r²SCAN+rVV10+SOC single point with band energies, 2 runs (14 atoms, 30 k-points): 17 s (bands at 15 k-points) and 39 s (with a search for the band edges over many further k-points) on 16 vCPUs (Intel Xeon).", "Together these used 52 vCPU-minutes."]}}